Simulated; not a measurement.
{"formula": "Ni3Sn(PO4)4", "space_group": "Pm", "property": "surface energy and band edges", "of": {"face": "(0 1 0)", "terminations": ["2 O, with NiSnP2O4 at 1.17 Å beneath it as cut", "2 O, with Ni2P2O4 at 1.17 Å beneath it as cut"]}, "method": {"name": "r²SCAN on a slab", "program": "dft"}, "notes": ["The cut breaks 6.5 Ni–O (2.02 to 2.07 Å) and 2.2 Sn–O (2.04 Å) bonds per nm², for the two new faces together.", "The slab's two sides differ, so its energy and stress are their means, and any pair of numbers is in the order of the terminations.", "The slab is bare and stoichiometric. A learned potential (PET-OMat) chose its cut.", "The values leave out spin–orbit coupling.", "The remaining notes are on the crystal's structure and ground state.", "r²SCAN can choose the wrong magnetic order, or give one to a crystal that really has none."], "caution": "Some of these results are doubtful; see the notes after them.", "structure": {"cell": {"a": 4.738, "b": 5.725, "c": 9.668, "beta": 90.48}, "sites": [["Ni", "1a", 0, 0, 0], ["Ni", "1a", 0.367, 0, 0.5003], ["Ni", "1b", 0.5069, 0.5, 0.9523], ["Sn", "1b", 0.8703, 0.5, 0.4492], ["P", "1a", 0.5422, 0, 0.8229], ["P", "1a", 0.8184, 0, 0.3069], ["P", "1b", 0.0516, 0.5, 0.1258], ["P", "1b", 0.311, 0.5, 0.6452], ["O", "1a", 0.1285, 0, 0.3371], ["O", "1a", 0.2215, 0, 0.8432], ["O", "1a", 0.5893, 0, 0.6687], ["O", "1a", 0.7543, 0, 0.1531], ["O", "1b", 0.1161, 0.5, 0.2822], ["O", "1b", 0.2611, 0.5, 0.7991], ["O", "1b", 0.6254, 0.5, 0.6162], ["O", "1b", 0.7304, 0.5, 0.1112], ["O", "2c", 0.1569, 0.2934, 0.568], ["O", "2c", 0.2015, 0.2888, 0.0577], ["O", "2c", 0.6614, 0.2086, 0.3819], ["O", "2c", 0.698, 0.2099, 0.8946]], "relaxed_in": "r²SCAN", "starting_structure": "a calculated one from the Alexandria database", "slab": {"atoms": 144, "thickness_A": 17.2, "surface_cell": {"a": 9.48, "b": 10.73, "gamma": 64.3}}}, "values": {"mean_surface_energy_J_per_m2": null, "ionisation_energy_eV": null, "electron_affinity_eV": null}, "ground_state": {"method": "r²SCAN", "program": "dft", "energy_above_hull_meV_per_atom": 72, "magnetic_order": "antiferromagnetic"}, "notes_on_the_results": {"notes": ["As cut, the slab has an electric field inside, from a polar cut or from charge that passes between its sides, and it wasn't relaxed. Another termination of this face needn't have one. Such a field tilts a slab's levels, and makes its energy depend on its thickness. So its figures are unreliable, and none is given as a value.", "In r²SCAN+U (U = 2.4 eV on Ni) the crystal is a metal. Here it's relaxed and cut without the U, which our slabs keep only for closed shells, or for magnets with a clear gap. The slab's d or f electrons may still have settled in other orbitals than the crystal's, which isn't checked directly.", "The remaining notes are on the crystal's structure and ground state.", "In its magnetic order, a distortion strains the crystal by up to 0.3% and shifts atoms by up to 0.07 Å, which is averaged out in the structure that is given.", "Without a U, the gap in r²SCAN of a compound with moments on an open d shell can be several times too narrow."], "on_the_method": {"known_error": "None applies, since it gives no value."}}, "run_times": {"this_property": ["The learned potential PET-OMat, first guess at the structure, which DFT may not use (48 atoms): 18 s on 4 vCPUs (Intel Xeon).", "The learned potential PET-OMat, screening and relaxations of candidate slabs, 5 runs: from 12 s (at most 96 atoms) to 23 min (at most 200 atoms, 10 faces) on 16 vCPUs (AMD EPYC), summing to 42 min.", "r²SCAN single point, 20 runs (spin-polarised): from 64 s (48 atoms, 4×4×4 k-mesh) to 33 min (144 atoms, 36 k-points, cell with vacuum) on 16 vCPUs, summing to 3.2 h.", "r²SCAN single point, 4 runs (spin-polarised, cell with vacuum): from 19 min (144 atoms, 64 k-points) to 76 min (240 atoms, 30 k-points) on 32 vCPUs, summing to 2.8 h.", "r²SCAN relaxation in a fixed cell, 8 runs (spin-polarised, cell with vacuum): from 4.7 min (96 atoms, 16 k-points, 4 steps) to 19 min (144 atoms, 25 k-points, 8 steps) on 16 vCPUs, summing to 82 min.", "r²SCAN relaxation in a fixed cell (240 atoms, 16 k-points, spin-polarised, cell with vacuum, 5 steps): 11 min on 32 vCPUs (AMD EPYC).", "r²SCAN single point with band energies, 3 runs (spin-polarised): from 24 s (48 atoms, 18 k-points, bands at 1 k-point) to 18 min (144 atoms, 36 k-points, bands at 14 k-points, cell with vacuum) on 16 vCPUs (AMD EPYC), summing to 20 min.", "r²SCAN single point with band energies, 2 runs (spin-polarised, cell with vacuum): 14 min (144 atoms, 64 k-points, bands at 20 k-points) and 30 min (240 atoms, 30 k-points, bands at 14 k-points) on 32 vCPUs.", "HSE06 single point with band energies (48 atoms, 18 k-points, bands at 3 k-points, spin-polarised): 2.4 min on 32 vCPUs (AMD EPYC).", "HSE06 single point, 3 runs (spin-polarised, cell with vacuum): from 11 min (144 atoms, 4 k-points) to 56 min (96 atoms, 6 k-points) on 16 vCPUs (AMD EPYC), summing to 96 min.", "Together these used 238 vCPU-hours.", "These runs were for 5 cuts of its faces together."]}}